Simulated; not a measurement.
{"material": "amorphous SiO₂/largely crystalline HfO₂ with an oxide layer of Ac", "family": "dipole layers between amorphous silica and largely crystalline hafnia", "design": {"dopant": "Ac", "codopant": null, "share": 50}, "added_cations_1e14_per_cm2": {"Ac": 7.26}, "method": "Learned potentials made this structure. NEP89 quenched the two films, and PET-MAD relaxed them, and then, with every mass set to 25 u, melted the middle of the stack at 5000 K, held it at 3200 K for 4.5 ps, cooled it to 1400 K in 9 ps and then to 100 K, and relaxed it. r²SCAN at 500 eV (PAW, Γ point, dipole correction) then relaxed it for up to 12 steps, towards 0.12 eV/Å. Atoms tagged 0 stayed where the potentials put them, and those tagged 2 moved as one body. The undoped stacks' and crystalline oxides' values were calculated beforehand in the DFT code, with the same PAW files. A threshold shift is the vacuum step of a blank, which is the same stack with a layer of HfO₂, less this stack's.", "check_against_measurements": "This method missed its check: for six elements, differences between mean shifts were 0.32 V off, where 0.25 was allowed and predicting no change gives 0.44. That supports a large change's direction, and not its size. The other quantities are unchecked. No measured shift was compared for Ac.", "limits": "There is no silicon channel, gate metal or fixed charge, and the layer was put at the interface by hand. The potentials have no explicit long-range electrostatics. PET-MAD's energies favour large dipoles more than r²SCAN's do, so it probably exaggerates differences between layers. The slab's free faces can set its gap. The melt's height is fixed by an assumed volume for each oxide, which the added thickness mostly repeats.", "note": "This is one small glass. Its step scatters from glass to glass by 0.6 to 1.2 V, depending on the layer, so only the mean of many is a prediction. A state's shares are as the DFT code divides it among the atoms, and another division would give other shares.", "zero_of_the_shifts": "The blank only adds HfO₂ to HfO₂, which should shift nothing, yet its vacuum step lies 0.26 ± 0.05 V from that of the stack with no layer, for an unknown cause. So the zero of these shifts is unsure by about that much, and those from the blank were mostly more negative than the measured ones.", "threshold_shift_of_all_cells_V": {"mean": -0.705, "standard_error": 0.076, "cells": 128, "mean_from_the_stack_with_no_layer": -0.44}, "r2SCAN": {"vacuum_step_hafnia_less_silica_eV": -1.654, "slab_gap_eV": 3.789, "highest_filled_state_shares": {"Si": 0.01, "O": 0.9, "Hf": 0.0, "Ac": 0.08}, "lowest_empty_state_shares": {"Si": 0.0, "O": 0.39, "Hf": 0.61, "Ac": 0.0}, "threshold_shift_V": -0.258, "largest_force_left_eV_per_angstrom": 0.086, "dopants": {"Ac": {"effective_coordination_number": 5.65, "oxygen_bond_angstrom": 2.543, "share_of_its_oxygens_on_Si": 0.45, "share_of_its_oxygens_on_Hf": 0.52}}, "Si_O_Si_bridges": 42, "oxygens_on_one_Si": 12, "O_O_bonds": 0}, "structure_from_the_learned_potentials": {"cell_angstrom": [10.5, 10.5, 30.0], "elements": "Si Si O O O O Si Si O Si Si Si O O Si O O O O O Si Si Si O Si Si O O Si Si O Si O O O O O Si Si O O O O O O O O O O O Si O Si O O O Si O O O Si O O O O O O O O Si Si O O O O O O O O Hf Hf O Hf Hf O O Hf O O Hf Hf O O O Hf O O O O O O O Hf O O Hf Hf Hf Hf O O Hf Hf O O O Hf Hf O O O O O O Hf O O Hf Hf O O O O Hf O O Hf O O O Hf O Hf O O O Ac Ac O O Ac O O Ac Ac O Ac Ac O O O O O Ac", "tags": "01010001011101111101010101100000111011110001101110110101101000011001101012222211222222211221121212121111111222211221222111212212121221111122111111111111111111111111", "positions_angstrom": [[0.085, 1.847, 6.267], [1.393, 6.938, 9.934], [5.733, 1.923, 8.929], [1.524, 2.949, 11.128], [9.48, 2.924, 5.636], [9.494, 8.159, 6.207], [8.336, 3.964, 6.262], [2.57, 8.557, 12.357], [6.788, 7.422, 5.977], [3.11, 3.129, 11.296], [6.906, 1.763, 10.034], [3.005, 0.973, 13.165], [6.843, 3.628, 5.688], [5.396, 6.044, 11.808], [5.226, 7.546, 11.186], [3.411, 4.391, 12.286], [6.718, 0.338, 10.867], [5.968, 9.015, 17.114], [8.656, 5.58, 6.158], [0.004, 0.891, 16.17], [0.212, 9.227, 6.558], [0.536, 4.229, 10.883], [4.4, 2.756, 8.534], [1.917, 6.722, 15.965], [8.275, 7.118, 6.639], [9.496, 8.271, 8.871], [1.724, 7.92, 11.173], [4.267, 8.167, 5.195], [3.259, 9.254, 5.946], [3.869, 7.798, 8.314], [1.657, 8.867, 5.834], [5.261, 3.991, 5.949], [5.693, 3.591, 13.189], [8.37, 9.593, 12.474], [2.208, 7.721, 13.706], [4.216, 2.88, 5.324], [4.176, 8.334, 12.157], [7.239, 3.44, 12.611], [7.69, 9.518, 11.037], [3.765, 3.387, 9.852], [1.594, 2.156, 5.718], [10.28, 0.24, 6.071], [2.362, 7.375, 8.742], [4.731, 7.763, 9.68], [2.303, 10.117, 12.566], [8.092, 7.309, 8.259], [8.371, 1.592, 9.375], [3.704, 1.753, 11.908], [8.055, 2.248, 13.32], [3.715, 9.208, 7.516], [1.003, 7.419, 14.818], [8.725, 9.326, 9.812], [5.203, 6.975, 5.874], [10.436, 4.706, 12.254], [8.313, 3.641, 7.843], [6.963, 3.037, 11.044], [9.98, 9.899, 15.942], [0.012, 2.103, 7.868], [10.306, 7.135, 9.651], [4.516, 6.73, 7.314], [3.172, 1.799, 5.995], [5.078, 5.465, 5.249], [3.427, 1.845, 7.606], [1.521, 5.367, 10.224], [9.906, 3.729, 9.853], [3.462, 0.288, 5.438], [4.916, 3.97, 7.561], [4.184, 0.558, 14.219], [7.884, 4.818, 13.146], [9.313, 2.744, 8.736], [4.786, 4.957, 12.923], [0.502, 9.185, 8.176], [2.462, 7.223, 18.855], [4.353, 4.278, 22.992], [1.876, 2.523, 24.75], [4.685, 6.028, 24.803], [9.935, 2.521, 24.804], [1.876, 6.026, 24.75], [0.499, 8.952, 15.116], [9.464, 6.058, 19.457], [3.242, 9.525, 23.276], [7.125, 9.527, 24.748], [5.83, 7.774, 24.378], [0.578, 4.27, 24.379], [4.352, 0.776, 22.993], [1.825, 7.776, 22.791], [0.578, 7.772, 24.378], [7.47, 6.627, 15.86], [8.233, 0.633, 18.954], [0.581, 0.771, 24.379], [8.493, 9.524, 23.276], [8.398, 3.364, 16.124], [7.936, 6.062, 21.053], [9.605, 0.772, 22.992], [4.242, 2.822, 19.159], [7.075, 7.772, 22.791], [5.245, 4.54, 19.911], [1.876, 9.523, 24.75], [2.623, 9.451, 20.98], [7.127, 6.027, 24.751], [10.086, 6.354, 17.568], [0.601, 0.211, 19.27], [7.062, 4.125, 20.633], [0.984, 3.758, 16.439], [8.225, 2.556, 21.172], [1.676, 7.533, 20.745], [1.52, 4.201, 20.686], [3.241, 6.027, 23.277], [5.828, 0.774, 24.379], [4.684, 9.524, 24.803], [7.123, 2.523, 24.748], [4.102, 6.0, 19.14], [9.54, 9.59, 19.304], [9.936, 6.022, 24.801], [1.825, 4.274, 22.793], [8.441, 9.661, 15.387], [8.492, 2.521, 23.278], [8.492, 6.022, 23.276], [4.682, 2.528, 24.805], [8.411, 9.537, 21.121], [3.108, 2.642, 21.088], [2.752, 4.36, 18.877], [9.603, 4.27, 22.993], [0.551, 2.466, 20.656], [3.242, 2.527, 23.276], [7.075, 0.774, 22.792], [3.119, 1.137, 18.986], [5.827, 4.276, 24.38], [1.305, 5.423, 17.421], [7.072, 4.276, 22.794], [5.231, 7.376, 19.963], [1.825, 0.777, 22.792], [9.603, 7.773, 22.989], [6.909, 7.998, 20.705], [8.068, 4.502, 18.968], [2.981, 5.955, 21.123], [7.19, 0.806, 20.66], [5.978, 2.195, 19.928], [4.354, 7.776, 22.99], [9.935, 9.522, 24.803], [1.851, 0.967, 20.646], [0.366, 5.862, 21.03], [7.704, 8.247, 16.894], [5.905, 9.783, 20.488], [6.259, 8.529, 14.173], [10.406, 7.938, 19.948], [8.118, 7.178, 13.458], [6.297, 4.47, 16.142], [7.98, 7.833, 18.944], [0.259, 4.483, 19.025], [10.114, 3.643, 14.296], [10.282, 6.496, 14.392], [1.931, 1.88, 13.963], [2.634, 1.394, 16.235], [9.563, 2.579, 18.005], [4.757, 5.632, 14.367], [4.14, 9.406, 18.756], [4.334, 7.885, 15.403], [9.648, 9.125, 17.359], [4.62, 2.81, 17.228], [4.748, 6.134, 17.297], [3.214, 9.705, 16.645], [6.73, 8.174, 11.197], [6.694, 0.276, 13.941]]}, "structure_after_r2SCAN": {"cell_angstrom": [10.5, 10.5, 30.0], "elements": "Si Si O O O O Si Si O Si Si Si O O Si O O O O O Si Si Si O Si Si O O Si Si O Si O O O O O Si Si O O O O O O O O O O O Si O Si O O O Si O O O Si O O O O O O O O Si Si O O O O O O O O Hf Hf O Hf Hf O O Hf O O Hf Hf O O O Hf O O O O O O O Hf O O Hf Hf Hf Hf O O Hf Hf O O O Hf Hf O O O O O O Hf O O Hf Hf O O O O Hf O O Hf O O O Hf O Hf O O O Ac Ac O O Ac O O Ac Ac O Ac Ac O O O O O Ac", "tags": "01010001011101111101010101100000111011110001101110110101101000011001101012222211222222211221121212121111111222211221222111212212121221111122111111111111111111111111", "positions_angstrom": [[0.085, 1.847, 6.267], [1.412, 6.917, 9.957], [5.733, 1.923, 8.929], [1.515, 2.925, 11.129], [9.48, 2.924, 5.636], [9.494, 8.159, 6.207], [8.336, 3.964, 6.262], [2.626, 8.521, 12.398], [6.788, 7.422, 5.977], [3.1, 3.094, 11.306], [6.908, 1.75, 10.039], [3.013, 0.936, 13.199], [6.843, 3.628, 5.688], [5.393, 6.01, 11.765], [5.259, 7.529, 11.172], [3.412, 4.366, 12.28], [6.719, 0.322, 10.849], [6.204, 8.97, 17.229], [8.656, 5.58, 6.158], [0.044, 0.895, 16.255], [0.212, 9.227, 6.558], [0.532, 4.212, 10.906], [4.4, 2.756, 8.534], [2.034, 6.742, 16.092], [8.275, 7.118, 6.639], [9.506, 8.276, 8.884], [1.758, 7.83, 11.246], [4.267, 8.167, 5.195], [3.259, 9.254, 5.946], [3.869, 7.798, 8.314], [1.657, 8.867, 5.834], [5.261, 3.991, 5.949], [5.695, 3.581, 13.186], [8.397, 9.586, 12.471], [2.33, 7.729, 13.792], [4.216, 2.88, 5.324], [4.219, 8.326, 12.133], [7.248, 3.419, 12.624], [7.695, 9.513, 11.047], [3.754, 3.361, 9.855], [1.594, 2.156, 5.718], [10.28, 0.24, 6.071], [2.362, 7.375, 8.742], [4.756, 7.771, 9.66], [2.319, 10.082, 12.57], [8.092, 7.309, 8.259], [8.363, 1.588, 9.348], [3.684, 1.723, 11.928], [8.043, 2.214, 13.34], [3.715, 9.208, 7.516], [1.143, 7.447, 14.926], [8.728, 9.332, 9.807], [5.203, 6.975, 5.874], [10.447, 4.68, 12.288], [8.313, 3.641, 7.843], [6.98, 3.024, 11.048], [10.097, 9.869, 16.058], [0.012, 2.103, 7.868], [10.327, 7.155, 9.669], [4.516, 6.73, 7.314], [3.172, 1.799, 5.995], [5.078, 5.465, 5.249], [3.427, 1.845, 7.606], [1.504, 5.339, 10.206], [9.9, 3.714, 9.864], [3.462, 0.288, 5.438], [4.916, 3.97, 7.561], [4.195, 0.553, 14.26], [7.896, 4.785, 13.175], [9.313, 2.744, 8.736], [4.788, 4.95, 12.904], [0.502, 9.185, 8.176], [2.665, 7.282, 19.047], [4.523, 4.324, 23.174], [2.046, 2.569, 24.932], [4.855, 6.074, 24.985], [10.105, 2.567, 24.986], [2.047, 6.072, 24.932], [0.718, 8.996, 15.286], [9.655, 6.095, 19.653], [3.412, 9.571, 23.458], [7.295, 9.573, 24.93], [6.0, 7.82, 24.56], [0.749, 4.316, 24.561], [4.523, 0.822, 23.175], [1.995, 7.822, 22.973], [0.748, 7.818, 24.56], [7.512, 6.604, 15.941], [8.388, 0.658, 19.122], [0.751, 0.817, 24.561], [8.663, 9.57, 23.458], [8.456, 3.326, 16.205], [8.134, 6.095, 21.272], [9.775, 0.819, 23.174], [4.416, 2.852, 19.275], [7.246, 7.818, 22.973], [5.411, 4.565, 20.075], [2.046, 9.569, 24.932], [2.806, 9.503, 21.191], [7.297, 6.073, 24.933], [10.226, 6.397, 17.744], [0.727, 0.282, 19.489], [7.221, 4.157, 20.8], [1.056, 3.787, 16.568], [8.376, 2.591, 21.374], [1.871, 7.59, 20.907], [1.72, 4.25, 20.85], [3.412, 6.074, 23.459], [5.998, 0.82, 24.561], [4.854, 9.57, 24.985], [7.293, 2.569, 24.93], [4.284, 6.024, 19.274], [9.706, 9.622, 19.446], [10.106, 6.068, 24.983], [1.995, 4.321, 22.975], [8.602, 9.49, 15.459], [8.662, 2.567, 23.46], [8.663, 6.068, 23.458], [4.852, 2.574, 24.987], [8.606, 9.579, 21.302], [3.31, 2.686, 21.274], [2.933, 4.391, 19.028], [9.773, 4.316, 23.175], [0.756, 2.532, 20.906], [3.413, 2.573, 23.458], [7.245, 0.82, 22.974], [3.272, 1.182, 19.154], [5.998, 4.322, 24.562], [1.434, 5.432, 17.538], [7.243, 4.322, 22.976], [5.454, 7.383, 20.089], [1.995, 0.823, 22.974], [9.774, 7.819, 23.171], [7.099, 8.026, 20.868], [8.269, 4.541, 19.194], [3.177, 6.002, 21.313], [7.363, 0.845, 20.816], [6.145, 2.227, 20.096], [4.524, 7.822, 23.172], [10.105, 9.568, 24.985], [2.033, 1.016, 20.808], [0.57, 5.911, 21.218], [7.908, 8.144, 17.032], [6.096, 9.801, 20.7], [6.302, 8.478, 14.13], [10.605, 7.995, 20.131], [8.236, 7.172, 13.486], [6.334, 4.44, 16.071], [8.175, 7.825, 19.13], [0.454, 4.53, 19.2], [10.17, 3.492, 14.322], [10.402, 6.565, 14.487], [1.924, 1.83, 14.001], [2.723, 1.365, 16.305], [9.658, 2.647, 18.107], [4.746, 5.622, 14.349], [4.36, 9.444, 18.898], [4.475, 7.844, 15.524], [9.804, 9.153, 17.512], [4.772, 2.793, 17.351], [4.852, 6.083, 17.416], [3.41, 9.724, 16.804], [6.764, 8.148, 11.176], [6.766, 0.206, 14.078]]}, "run_times": ["melt and quench of 2 cells with the learned potential PET-MAD, 64 runs (164 atoms): 2,915 to 5,634 s each on 4 vCPUs (AMD EPYC, Intel Xeon).", "r²SCAN relaxation, 128 runs (164 atoms): 361 to 2,056 s each on 16 vCPUs (AMD EPYC, Intel Xeon).", "HSE06 single point, 4 runs (164 atoms): 862 to 1,192 s each on 16 vCPUs (AMD EPYC)."]}